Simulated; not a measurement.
{"formula": "La3NTeSe", "space_group": "P2_1/m", "property": "relaxed structure and formation energy", "method": {"name": "r²SCAN+rVV10", "program": "dft"}, "notes": ["A learned potential took the relaxation's first steps, and DFT finished it. No distortion of lower symmetry was looked for, except any that an order of spins or orbitals brings, so the crystal may be unstable against one.", "The values with spin–orbit coupling rest on a further run, with no atom moved. All the others leave it out.", "The hull is built from a list of measured and predicted phases of these elements, in the same method. Most of those were relaxed by a learned potential and then loosely by DFT, which in a few left the potential's cell as it was.", "The states at the Fermi level are averaged over about 0.1 eV.", "A label such as La1 counts that element's sites, in the structure's order.", "Our list of phases has no other structure of this formula, so none was compared."], "structure": {"cell": {"a": 9.161, "b": 4.233, "c": 9.539, "beta": 99.8}, "sites": [["La", "2e", 0.0778, 0.25, 0.35], ["La", "2e", 0.3367, 0.25, 0.9893], ["La", "2e", 0.6139, 0.25, 0.3397], ["N", "2e", 0.5851, 0.25, 0.1007], ["Te", "2e", 0.671, 0.25, 0.7107], ["Se", "2e", 0.1544, 0.25, 0.67]], "relaxed_in": "r²SCAN+rVV10", "before_relaxation": {"source": "a calculated one from the Alexandria database", "space_group": "P2_1/m", "cell": {"a": 9.221, "b": 4.239, "c": 9.606, "beta": 99.44}, "sites": [["La", "2e", 0.0788, 0.25, 0.3538], ["La", "2e", 0.3387, 0.25, 0.9902], ["La", "2e", 0.6137, 0.25, 0.3389], ["N", "2e", 0.5839, 0.25, 0.1], ["Te", "2e", 0.672, 0.25, 0.7096], ["Se", "2e", 0.1537, 0.25, 0.6723]]}}, "values": {"formation_energy_eV_per_atom": -1.852, "energy_above_hull_meV_per_atom": 76, "cohesive_energy_eV_per_atom": 5.63, "band_gap_eV": 0.0, "states_at_fermi_level_per_eV_per_atom": 0.33, "unenhanced_sommerfeld_coefficient_mJ_per_K2_per_mol_of_atoms": 0.78, "density_g_per_cm3": 5.81, "volume_Å3_per_atom": 30.38, "magnetic_order": "none", "formation_energy_with_spin_orbit_eV_per_atom": -1.851, "band_gap_with_spin_orbit_eV": 0.0, "states_at_fermi_level_with_spin_orbit_per_eV_per_atom": 0.33, "dimensions_of_bonding": 3, "is_polar": false, "nearest_neighbours_Å": {"La–N": 2.25, "La–Se": 2.98, "La–Te": 3.25}, "neighbours": {"La1": "3 Se (2 at 2.98 and 1 at 3.01 Å), 2 Te at 3.25 Å and 2 La at 4.01 Å [LaSe₃Te₂ square pyramid]", "La2": "3 N (1 at 2.34 and 2 at 2.44 Å), 1 Se at 3.21 Å, 2 Te at 3.57 Å and 5 La (2 at 3.64, 1 at 3.84 and 2 at 3.88 Å)", "La3": "1 N at 2.25 Å, 2 Se at 3.01 Å, 3 Te (2 at 3.33 and 1 at 3.49 Å) and 3 La (1 at 3.84 and 2 at 3.88 Å) [LaNSe₂Te₃ octahedron, uneven bonds, angles 79 to 97°]", "N": "4 La (1 at 2.25, 1 at 2.34 and 2 at 2.44 Å)", "Te": "7 La at 3.25 to 3.57 Å", "Se": "6 La (2 at 2.98, 3 at 3.01 and 1 at 3.21 Å)"}, "lowest_mixture_of_other_formulas": [{"formula": "La2NTe", "space_group": "P4/nmm", "share_of_atoms": 0.667, "formation_energy_eV_per_atom": -1.756, "structure_is_by_analogy": true}, {"formula": "LaSe", "space_group": "Fm-3m", "share_of_atoms": 0.333, "formation_energy_eV_per_atom": -2.274, "structure_is_from": "the Materials Project"}], "energy_above_that_mixture_meV_per_atom": 76}, "notes_on_the_results": {"notes": ["Through its 2 Te and 3 Se, La1 shares edges with 9 La, and corners with 9 La (La–Se/Te–La 108 to 175°). Through its 3 N, 2 Te and 1 Se, La2 shares a face with 1 La, edges with 7 La, and corners with 9 La (La–Se/Te–La 108 to 162°). Through its 1 N, 3 Te and 2 Se, La3 shares a face with 1 La, edges with 10 La, and corners with 8 La (La–Te/Se–La 112 to 175°).", "The formation energy is relative to double hcp La, N₂ molecules, trigonal Te and trigonal Se.", "No lower state came from starting with parallel or opposed spins."], "on_the_method": {"known_error": "On compounds with a large volume per atom in our tests, it missed measured formation enthalpies by 0.06 eV per atom and volumes by 1.7% on average. Its competing phases and elements may have used any of our builds. Put on one zero, their energies agreed within 0.13 meV per atom in nine of ten, but about one magnetic run in fifty ended in another state."}}, "run_times": {"relaxation_and_ground_state": ["The learned potential PET-MAD, first guess at the structure, which DFT may not use (12 atoms): 18 s on 4 vCPUs (Intel Xeon).", "r²SCAN+rVV10 single point (12 atoms, 24 k-points, spin-polarised): 40 s on 4 vCPUs (AMD EPYC).", "r²SCAN+rVV10 single point, 14 runs: from 6 s (12 atoms, 100 k-points, light settings) to 75 s (24 atoms, 50 k-points, spin-polarised, light settings) on 16 vCPUs (AMD EPYC), summing to 5.3 min.", "r²SCAN+rVV10 relaxation (12 atoms, 120 k-points, 6 steps): 23 s on 16 vCPUs (AMD EPYC).", "r²SCAN+rVV10 single point with band energies (12 atoms, 140 k-points, bands at 184 k-points): 26 s on 16 vCPUs (AMD EPYC).", "r²SCAN+rVV10 single point with density of states (12 atoms, 70 k-points, 560-point k-mesh for the density of states): 17 s on 16 vCPUs (AMD EPYC).", "r²SCAN+rVV10+SOC single point with density of states (12 atoms, 70 k-points, 560-point k-mesh for the density of states): 81 s on 16 vCPUs (AMD EPYC).", "Together these used 2.1 vCPU-hours."]}}